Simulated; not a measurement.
{"formula": "CaPd2F8", "space_group": "C2/m", "property": "electric field gradients and quadrupole couplings", "method": {"name": "r²SCAN", "program": "dft", "known_error": "In our tests on 74 crystals, none a known magnet or with a U, 83 quadrupole couplings lay typically 10% from the measured ones, but small ones can be far off, and in four salts with nearly degenerate d orbitals Fe's Mössbauer splittings were mostly 1.6 to 3 times too large."}, "notes": ["The gradients are for atoms at rest. Vzz is the tensor's principal value of largest size. A coupling is the size of eQVzz/h, for the isotope's tabulated quadrupole moment Q (Stone, IAEA, INDC(NDS)-0833, 2021). A site's number counts its element's sites in the structure's order.", "The gradients are those of the magnetic state, whose order, uneven filling of the orbitals or slight distortion can give a site a gradient or an asymmetry that the structure's symmetry forbids. Where it makes a site's atoms differ, the largest is given. An NQR line leaves out the hyperfine field of that order, which would split it.", "The remaining notes are on the crystal's structure and ground state.", "r²SCAN can choose the wrong magnetic order, or give one to a crystal that really has none."], "caution": "The crystal's structure or ground state is in some doubt; see the notes after the results.", "values": {"sites": {"Ca": {"Vzz_1e21_V_per_m2": 3.0, "asymmetry": 0.18, "Vzz_axis": "at 66° to its shortest bond (to F)", "isotope": "43Ca", "quadrupole_coupling_size_MHz": 2.96, "highest_NQR_line_MHz": 0.632}, "Pd": {"Vzz_1e21_V_per_m2": null}, "F1": {"Vzz_1e21_V_per_m2": 21.0, "asymmetry": 0.09}, "F2": {"Vzz_1e21_V_per_m2": -15.8, "asymmetry": 0.09}, "F3": {"Vzz_1e21_V_per_m2": 19.7, "asymmetry": 0.05}}}, "structure": {"cell": {"a": 9.705, "b": 7.202, "c": 4.492, "beta": 93.79}, "sites": [["Ca", "2a", 0, 0, 0], ["Pd", "4i", 0.3821, 0, 0.7421], ["F", "4i", 0.1842, 0, 0.7299], ["F", "4i", 0.4102, 0, 0.2445], ["F", "8j", 0.1148, 0.2323, 0.2528]], "relaxed_in": "r²SCAN", "starting_structure": "a calculated one from the Alexandria database"}, "ground_state": {"method": "r²SCAN", "program": "dft", "energy_above_hull_meV_per_atom": 69, "magnetic_order": "antiferromagnetic"}, "notes_on_the_results": {"notes": ["In 10²¹ V/m², Vzz comes out as +3.47 (asymmetry 0.47) at Pd. That isn't given as a value, since it's what is left of large parts that cancel, on which our codes have disagreed.", "The remaining notes are on the crystal's structure and ground state.", "Without a U, the gap in r²SCAN of a compound with moments on an open d shell can be several times too narrow."]}, "run_times": {"this_property": ["r²SCAN single point with electric field gradients (22 atoms, 120 k-points, spin-polarised): 20 s on 16 vCPUs (AMD EPYC)."]}}